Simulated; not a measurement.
{"formula": "MnIn2CrO6", "space_group": "P1", "property": "altermagnetism and spin splitting", "method": {"name": "r²SCAN+U (U = 1.7 eV on Mn and 1 eV on Cr)", "program": "dft", "known_error": "Its classing of a given order agreed with a second analysis for all 137 antiferromagnets in our tests, so it is as sure as the calculated order and structure."}, "notes": ["The remaining notes are on the crystal's structure and ground state.", "In our tests on oxides, the gap in r²SCAN with a U missed measured ones by 0.5 eV on average, and was about as often too wide as too narrow.", "r²SCAN+U can choose the wrong magnetic order, or give one to a crystal that really has none."], "structure": {"cell": {"a": 5.188, "b": 5.301, "c": 5.442, "alpha": 62.46, "beta": 89.96, "gamma": 61.66}, "sites": [["Mn", "1a", 0, 0, 0], ["In", "1a", 0.2142, 0.5642, 0.6415], ["In", "1a", 0.721, 0.5556, 0.1481], ["Cr", "1a", 0.5043, 0.9905, 0.5088], ["O", "1a", 0.1333, 0.0825, 0.2853], ["O", "1a", 0.28, 0.0823, 0.7935], ["O", "1a", 0.3966, 0.4561, 0.3122], ["O", "1a", 0.6198, 0.5124, 0.7822], ["O", "1a", 0.7875, 0.8368, 0.2892], ["O", "1a", 0.881, 0.8354, 0.7958]], "relaxed_in": "r²SCAN+U (U = 1.7 eV on Mn and 1 eV on Cr)", "starting_structure": "a calculated one from the Alexandria database"}, "values": {"is_altermagnet": false, "largest_spin_moment_within_a_sphere_μB": 3.4}, "ground_state": {"method": "r²SCAN+U", "program": "dft", "energy_above_hull_meV_per_atom": 63, "magnetic_order": "antiferromagnetic"}, "notes_on_the_results": {"notes": ["In the calculated order, spins are parallel out to 3.78 Å, and opposed in all of the Cr–Mn pairs at 3.94 Å and in all at 4.02 Å. The real crystal's pattern can be another.", "It isn't an altermagnet, since a translation takes one spin's atoms to the other's, which makes the two spins' bands the same at every k-point. None of the orders that were searched is one."]}}